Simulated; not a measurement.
{"formula": "Li2CaGeBr6", "space_group": "C2/c", "property": "orbital make-up of the electronic states", "method": {"name": "r²SCAN+rVV10, with Löwdin's projections of the states", "program": "our DFT code", "known_error": "In our tests on 61 crystals, our DFT code and VASP agreed within 0.05 eV on a centre and 1 point on a share nine times in ten, but another choice of orbitals often changes a share by 10 to 60% of itself, and typically moves a centre by 0.1 eV, or by 0.3 for an early metal's d and 0.7 for a metal's p."}, "notes": ["Our DFT code projects the states on free atoms' orbitals, made orthogonal by Löwdin's method, and our own script averages over energy, so counts and shares are approximate.", "A shell's centre is the mean energy of the middle 80% of its filled states, over all its element's atoms, and its marks are the means around their 10% and 90% points. Its count includes its share of the bonds, so a formally empty shell has one too.", "Energies are from the valence-band top, and states are counted down to −17 eV. A shell may have gaps between its marks, so its centre is a mean and needn't be a level. Weight in a distant band can pull a mark far out, and the centre too.", "The shares of the highest filled and the lowest empty state are means over any states that are degenerate with them. Those within 0.3 eV can differ, since a flatter band nearby can outweigh that state.", "The rest of the states lies in shells that aren't named, such as most elements' outer s, or in no orbital, as between the atoms. Most metals' empty p shells aren't projected on, so their neighbours' counts and shares take in part of that weight.", "The empty d shell of Ca is projected on for the shares, and not for the counts.", "The d shell of Ca is wide enough to take in part of the neighbours' states, so its weight in the filled states can be too high.", "These states are calculated without spin–orbit coupling, which would split Br 4p.", "The remaining notes are on the crystal's structure and ground state.", "The gap of a halide in r²SCAN+rVV10 is typically 25 to 35% too narrow, by our tests."], "structure": {"cell": {"a": 12.943, "b": 12.384, "c": 7.241, "beta": 100.06}, "sites": [["Li", "8f", 0.1735, 0.0888, 0.3179], ["Ca", "4e", 0, 0.4078, 0.25], ["Ge", "4e", 0, 0.775, 0.25], ["Br", "8f", 0.1233, 0.2468, 0.1097], ["Br", "8f", 0.1248, 0.4196, 0.6203], ["Br", "8f", 0.1254, 0.084, 0.6398]], "relaxed_in": "r²SCAN+rVV10", "starting_structure": "a calculated one from the Alexandria database"}, "values": {"filled_shells": {"Ge 4s": {"electrons_per_atom": 1.9, "centre_eV": -5.82, "lower_mark_eV": -8.6, "upper_mark_eV": -0.2}, "Ge 4p": {"electrons_per_atom": 1.6, "centre_eV": null, "lower_mark_eV": null, "upper_mark_eV": -2.0}, "Br 4p": {"electrons_per_atom": 5.6, "centre_eV": -1.99, "lower_mark_eV": -3.2, "upper_mark_eV": -0.9}}, "shares_within_0.3_eV_of_the_valence_band_top_percent": {"Br 4p": 70, "Ge 4s": 23, "Ge 4p": 3, "Ca 3d": 2, "the rest": 2}, "shares_within_0.3_eV_of_the_conduction_band_bottom_percent": {"Ge 4p": 62, "Br 4p": 18, "Ca 3d": 2, "the rest": 18}, "shares_of_the_highest_filled_state_percent": {"Br 4p": 70, "Ge 4s": 23, "Ge 4p": 3, "Ca 3d": 2, "the rest": 2}, "shares_of_the_lowest_empty_state_percent": {"Ge 4p": 62, "Br 4p": 15, "Ca 3d": 2, "Ge 4s": 1, "the rest": 20}}, "ground_state": {"method": "r²SCAN+rVV10", "program": "our DFT code", "energy_above_hull_meV_per_atom": 28, "magnetic_order": "none"}, "notes_on_the_results": {"notes": ["Part of Ge 4p lies far down, among the s bands, which pull its lower mark down to −13.3 eV, and can pull its centre too, which comes out at −3.99 eV, so neither is given as a value."]}, "run_times": {"this_property": ["Our DFT code, r²SCAN+rVV10 single point with density of states, 2 runs (20 atoms, 36 k-points, 392-point k-mesh for the density of states): 69 to 81 s each on 16 vCPUs (Intel Xeon).", "Of these, the runs added for the analysis of the shells (methods run: r²SCAN+rVV10) used 18 vCPU-minutes.", "Of these, the runs added for the analysis of the band edges (methods run: r²SCAN+rVV10) used 22 vCPU-minutes.", "A calculation may also rest on runs that weren't added for it."]}}